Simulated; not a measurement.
{"fragment": "CN", "formula": "CN", "covered_by": "Si*, 14 in the cell, or 14.4 a nm²", "face": "CsCl-type RuSi(110)", "about": "Part of a network of reactions for the thermal atomic layer deposition of RuSi on itself. The slab was cut from the crystal at rev-vdW-DF2's lattice (a = 2.931 Å), and is 6.3 Å thick, with its lowest 50% of atoms held and Ru and Si outermost. In rev-vdW-DF2 it had the lowest surface energy of 8 endings of 5 low-index faces that aren't polar, each in its smallest cell, at chemical potentials midway between those of the film's equilibria with its two neighbouring solids. In rev-vdW-DF2's tests of this slab with Cl, CO and an adatom, a finer k-mesh than the energies' moved an energy of adsorption by up to 0.03 eV (1.5%), a wider cell (where the site was the same) by 0.02 eV (1.1%), and more held layers by 0.04 eV (2.2%), where the percentages are of those energies' mean size. The film is taken to be this form of the crystal, though it may grow in another, or be amorphous.", "method": "Plane-wave PAW DFT in our DFT code. rev-vdW-DF2 made the structures and vibrations, from starts that learned potentials proposed, and r²SCAN+rVV10, optB88-vdW and RPBE are single points on those structures. optB88-vdW is close kin to rev-vdW-DF2, so their agreement shows little. RPBE has no dispersion, so it binds large fragments too weakly, to the slab and to each other. A star marks what is adsorbed. Energies are electronic, with no zero-point energy unless they say so. PET-MAD ran with D3 dispersion. The slab is Ru32Si32, with its lowest 32 atoms held, in a cell of 0.97 nm² by 25 Å, with a dipole correction. Its k-mesh is 2×2 shifted for structures and 3×3 for energies, which are extrapolated from a Gaussian smearing of 0.2 eV. Each energy had a search for lower electronic states. rev-vdW-DF2's also tested for a magnet, and the other methods have spin only where it found one. In a bond or a structure the slab's atoms are marked (s) and the layer's (l), and z is from the slab's highest atom under the layer alone. Atoms count as bonded within 1.22 times the sum of their covalent radii plus 0.1 Å, and hollows of different stacking aren't told apart. Wavenumbers are with the slab held still, so by the reduced mass the stretch of a bond to one of its atoms is too low, by up to about half where that atom is much the lighter. The layer is held still too, so the stretch of a heavy atom's bond to one of its light atoms can be several times too low. The layer serves as the surface. Its atoms stay near their places in the lowest arrangement found in which all touch the slab, and none of the slab's moves by over about 1.8 Å. Each energy is taken against that layer alone. Whatever the equation names is added to the whole layer. Whether such a layer would form, or last at a process's temperature, isn't tested here.", "the_layer_alone_in_rev-vdW-DF2": {"copies_by_their_bonds": {"Si to 1 Ru and 1 Si": 10, "Si to 2 Ru and 1 Si": 4}, "contacts_of_bonding_length_between_copies": {"Si–Si": 22}}, "known_errors": ["Against 9 binding energies of H, O and small molecules on Ru, Rh and Ir, derived from measurements, the mean absolute error was 0.33 eV (29% of the mean size) in rev-vdW-DF2, 0.49 (43%) in r²SCAN+rVV10, 0.33 (29%) in optB88-vdW and 0.29 (25%) in RPBE. In rev-vdW-DF2, all of them were too strong. RPBE's error is mostly that of NH₃ and two alkanes, which it binds too weakly or not at all. In rev-vdW-DF2, 7 differences between them of over 0.2 eV (0.61 on average) were 25% off, and 100% had the right sign. So rev-vdW-DF2 missed our pass mark (0.2 eV and 25%, with differences under 50% off and 85% right in sign). Trends between faces are barely tested. No measured case had a halogen, a precursor or a large ligand, or was on Mo or a compound.", "That check is of clean faces. Among spectators only two values were checked, water's binding among O on Ru and CO's barrier to burning among O on Rh (with 0.44 of a layer, against the measured 0.5), and the mean absolute error was 0.18 eV (20% of the mean size) in rev-vdW-DF2, 0.33 (37%) in r²SCAN+rVV10, 0.18 (21%) in optB88-vdW and 0.27 (30%) in RPBE. These are too few for a pass.", "A lower arrangement may exist. A fragment that is no step's reactant has seldom had such a start.", "Of 161 random states and tops on covered faces, a search twice as long from another seed found one lower by over 0.1 eV for 29 (18%), by 1.12 eV at most, and only a higher one for 25. It found one for 1 of the 2 that had none.", "In 14 random cases with no spin in the narrower cells, VASP's r²SCAN+rVV10 gave the saddles' heights over their two ends within 0.008 eV of this program's on average (1.0% of their mean size), and 0.04 eV at worst."], "search": "The learned potential PET-MAD relaxed 40 starts, and then 16 changes to the lowest. Another learned potential relaxed the lowest again, with more starts. DFT relaxed 5 of the proposed structures.", "reaction": "CH4(g) + NH3(g) → CN* + 3.5 H2(g)", "its_energy_eV": {"covered": {"rev-vdW-DF2": 2.62, "r²SCAN+rVV10": 3.02, "optB88-vdW": 2.39, "RPBE": 2.8, "range": "0.63 eV, 23% of their mean size (0.63 eV without RPBE)", "signs": "agree"}, "clean": {"rev-vdW-DF2": 2.62, "r²SCAN+rVV10": 2.94, "optB88-vdW": 2.54, "RPBE": 3.1}}, "rise_from_the_clean_face_eV": {"rev-vdW-DF2": 0.0, "r²SCAN+rVV10": 0.08, "optB88-vdW": -0.15, "RPBE": -0.3, "range": "0.38 eV, 287% of their mean size (0.23 eV without RPBE)", "signs": "differ"}, "in_rev-vdW-DF2": {"bonded": "C to 1 Si", "bonded_on_the_clean_face": "C to 2 Ru; N to 1 Ru", "bonds_to_the_slab_Å": {"C1–Si(l)": [1.86]}, "own_bonds_Å": {"C1–N2": 1.17}, "bader_charge_e": -0.85, "bader_charges_e": {"C1": 0.26, "N2": -1.11}, "work_function_eV": {"the_layer_alone": 4.31, "with_it": 5.53}, "structure_Å": "C1 0.00 0.00 4.79; N2 0.00 0.16 5.94; Si(l) 0.08 -0.22 2.94"}, "notes_on_the_results": {"doubts": ["CN* moves an atom of the slab or the layer by 0.84 Å, so it doesn't simply lie on the face as that was cut.", "In rev-vdW-DF2 2 of 5 starts of CN* didn't stay as they were. The lowest of those moved an atom of the surface by 1.8 Å, 0.08 eV above the given state."]}, "run_times": ["a search for a fragment's layers with the learned potential PET-MAD (84 atoms): 1,604 s on 16 vCPUs (AMD EPYC).", "anneals by molecular dynamics, and relaxations with a learned potential, and not DFT (78 atoms): 102 s on one shared H100.", "relaxations with a learned potential, and not DFT, 2 runs (78 to 80 atoms): 2 to 3 s each on one shared H100.", "rev-vdW-DF2 relaxation of a slab in our DFT code, 10 runs (78 to 80 atoms): 42 to 253 s each on 16 vCPUs (AMD EPYC, Intel Xeon).", "rev-vdW-DF2 single point on a slab in our DFT code, with a search for lower electronic states, 4 runs (78 to 80 atoms): 32 to 319 s each on 16 vCPUs (AMD EPYC, Intel Xeon).", "a search for a fragment's poses with the learned potential PET-MAD (80 atoms): 137 s on 16 vCPUs (AMD EPYC).", "r²SCAN+rVV10 single point on a slab in our DFT code, with a search for lower electronic states, 2 runs (78 to 80 atoms): 114 to 289 s each on 16 vCPUs (AMD EPYC, Intel Xeon).", "optB88-vdW single point on a slab in our DFT code, with a search for lower electronic states, 2 runs (78 to 80 atoms): 37 to 59 s each on 16 vCPUs (AMD EPYC, Intel Xeon).", "RPBE single point on a slab in our DFT code, with a search for lower electronic states, 2 runs (78 to 80 atoms): 26 to 37 s each on 16 vCPUs (AMD EPYC).", "rev-vdW-DF2 force constants of an adsorbate by finite differences in our DFT code (80 atoms): 343 s on 16 vCPUs (Intel Xeon)."]}